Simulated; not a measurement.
{"formula": "Sr2Al6O11", "space_group": "Pnnm", "property": "Seebeck coefficient against doping and temperature", "of": {"carriers": "electrons"}, "method": {"name": "Boltzmann equation at a constant relaxation time, on r²SCAN's bands with spin–orbit coupling", "program": "The DFT code and BoltzTraP2 26.3.1", "known_error": "In our only tests with gaps over 1 eV in r²SCAN, on three oxides and TiCoSb, whose gaps reach 2.2 eV, it fell short of all 14 measured coefficients, typically by a third. Our checks add no k-points between the lines that a note describes, so a value can occasionally be off by several times what they show, above all where many bands cross near an edge, as in a supercell."}, "notes": ["Each mass is that of one parabolic band with as many electrons and the same conductivity or Seebeck coefficient.", "The values without an axis are for grains of all orientations side by side.", "While one sign of carrier conducts, the coefficient depends on how the relaxation time changes with energy, and not on its length. The second set of values has scattering in proportion to the density of states, which in doped crystals missed measurements by more, nearly always falling short, and sometimes had the wrong sign.", "The highest power factor is sought among the dopings of 10¹⁷ to 10²¹ per cm³ that give the coefficient the carriers' own sign, and leave the Fermi level within 0.5 eV of the gap.", "Doping only moves the Fermi level in the static crystal's bands, which is crude at 10²¹ per cm³. Phonon drag and polarons are left out, and whether the crystal can be so doped or so heated isn't calculated.", "The remaining notes are on the crystal's structure and ground state.", "The gap in r²SCAN is typically 20 to 30% too narrow, by our tests."], "structure": {"cell": {"a": 4.883, "b": 21.936, "c": 8.404}, "sites": [["Sr", "4g", 0.0392, 0.1545, 0], ["Sr", "4g", 0.3818, 0.6386, 0], ["Al", "2a", 0, 0, 0], ["Al", "2c", 0, 0.5, 0], ["Al", "4e", 0, 0, 0.3331], ["Al", "8h", 0.0085, 0.4256, 0.321], ["Al", "8h", 0.1191, 0.286, 0.2054], ["O", "4g", 0.062, 0.2966, 0], ["O", "4g", 0.3294, 0.4551, 0], ["O", "4g", 0.3267, 0.0558, 0], ["O", "8h", 0.0033, 0.6537, 0.3187], ["O", "8h", 0.0246, 0.7843, 0.2629], ["O", "8h", 0.1504, 0.9513, 0.163], ["O", "8h", 0.1773, 0.5482, 0.1583]], "relaxed_in": "r²SCAN", "starting_structure": "a measured one from the Crystallography Open Database"}, "values": {"net_doping_per_cm3": [1e+18, 1e+19, 1e+20, 1e+21], "seebeck_coefficient_microvolt_per_K": {"300 K": [-388, -199, -61, null], "600 K": [-478, -283, -112, null], "900 K": [-530, -334, -151, null]}, "seebeck_coefficient_with_scattering_by_density_of_states_microvolt_per_K": {"300 K": [-343, -158, -37, null], "600 K": [-430, -236, -73, null], "900 K": [-479, -283, -105, null]}, "seebeck_coefficient_by_axis_microvolt_per_K": {"a": {"300 K": [-389, -200, -63, null], "600 K": [-480, -286, -117, null], "900 K": [-536, -340, -159, null]}, "b": {"300 K": [-387, -198, null, null], "600 K": [null, null, null, null], "900 K": [null, null, null, null]}, "c": {"300 K": [-389, -200, -63, null], "600 K": [-481, -286, -117, null], "900 K": [-536, -340, -159, null]}}, "conductivity_over_relaxation_time_1e18_per_ohm_m_s": {"300 K": [0.063, 0.62, 5.9, null], "600 K": [0.06, 0.6, 5.7, null], "900 K": [0.058, 0.57, 5.4, null]}, "conductivity_over_relaxation_time_by_axis_1e18_per_ohm_m_s": {"a": {"300 K": [0.064, 0.64, 6.1, null], "600 K": [0.062, 0.62, 6.0, null], "900 K": [0.06, 0.6, 5.8, null]}, "b": {"300 K": [0.06, 0.59, null, null], "600 K": [null, null, null, null], "900 K": [null, null, null, null]}, "c": {"300 K": [0.064, 0.64, 6.1, null], "600 K": [0.062, 0.62, 6.0, null], "900 K": [0.06, 0.6, 5.8, null]}}, "fermi_level_above_the_conduction_band_bottom_eV": {"300 K": [-0.05, 0.02, 0.17, null], "600 K": [-0.16, -0.03, 0.15, null], "900 K": [-0.29, -0.1, 0.13, null]}, "conductivity_mass_in_electron_masses": {"300 K": [0.45, 0.45, 0.48, null], "600 K": [0.47, 0.47, 0.49, null], "900 K": [0.49, 0.49, 0.52, null]}, "seebeck_mass_in_electron_masses": {"300 K": [0.44, 0.44, 0.45, null], "600 K": [0.44, 0.45, 0.45, null], "900 K": [0.44, 0.44, 0.44, null]}, "highest_power_factor_over_relaxation_time_1e10_W_per_m_K2_s": {"300 K": 2.8, "600 K": 7.4, "900 K": 12}, "doping_at_that_power_factor_per_cm3": {"300 K": 3e+19, "600 K": 7e+19, "900 K": 1e+20}, "seebeck_coefficient_at_that_power_factor_microvolt_per_K": {"300 K": -131, "600 K": -139, "900 K": -151}, "gap_of_these_bands_eV": 4.93}, "ground_state": {"method": "r²SCAN", "program": "dft", "energy_above_hull_meV_per_atom": 0, "magnetic_order": "none"}, "notes_on_the_results": {"notes": ["The bands have a gap of 4.93 eV, against a gap of 4.93 eV without spin–orbit coupling.", "The sums count the calculated bands' states within 1.2 eV of the band edges, with BoltzTraP2's limit on the Fermi function's argument (fd._FD_XMAX) set to 60. For the second set, our script finds the mean squared velocity at each energy in bins of 0.005 meV, on up to eight randomly shifted k-meshes.", "BoltzTraP2 interpolated the bands from 378 k-points that symmetry leaves distinct, and misses further points near the edges by about 1 meV. The crystal's lattice planes lie up to 21.9 Å apart, so each k-point near a band edge was put on a line of 16 across the zone, at right angles to those planes. As a check, the sums were repeated with lines of half as many, and with a Fourier series that is smoother from one line to the next, each time with other random shifts. That changes the given tables of Seebeck coefficients and conductivities by 4% or less, with a coefficient's size taken as at least 86 μV/K and at most 500. Any that it changes by over 5%, or doesn't give, is null, as is an axis's coefficient wherever its conductivity is. So is any mass or power factor that rests on one, or itself changes by over 10%, or whose best doping isn't settled.", "A Seebeck coefficient is also null where the Fermi level would lie over 0.5 eV beyond the gap, which wasn't calculated."]}, "run_times": {"this_property": ["r²SCAN+SOC single point with band energies, 3 runs (76 atoms, 12 k-points): from 84 s (bands at 18 k-points) to 3.0 min (bands at 51 k-points) on 16 vCPUs (AMD EPYC), summing to 6.8 min.", "r²SCAN+SOC single point with band energies, 3 runs (76 atoms, 12 k-points): from 12 min to 19 min (both of those: bands at 102 k-points) on 16 vCPUs (Intel Xeon), summing to 45 min.", "BoltzTraP2, band interpolation and Boltzmann transport, 3 runs (76 atoms, 39 bands): from 21 s (210 irreducible k-points) to 54 s (378 irreducible k-points) on 4 vCPUs (AMD EPYC), summing to 2.0 min.", "Together these used 14 vCPU-hours."]}}